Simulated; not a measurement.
{"formula": "DyAsO4", "space_group": "I4_1/amd", "property": "large polarons", "method": {"name": "r²SCAN, by Fröhlich's model and Feynman's solution of it, from the band masses, the Born charges and the vibrations at Γ", "program": "our DFT code", "known_error": "In our tests on six simple semiconductors and halides, the electrons' coupling lay within 20% of the value that follows from measurements in five (listed by Devreese, arXiv:cond-mat/0004497) and was half of it in CuCl (whose measured phonon we took from memory), and holes, edges of d or f bands and compounds of Pb, Bi or Po weren't tested; none of those tests used our PAW files with 4f in the core."}, "notes": ["Spin–orbit coupling is left out. Where an edge is made of the levels of As, other than s levels, it can change that carrier's mass severalfold, and the other values change with the mass.", "With 4f held in the core, the band edges are those of the other electrons, and the real crystal may have a 4f level between them.", "Masses are in electron masses, at the polar phonons' energy from each band edge, and α is the Fröhlich coupling. The model leaves out short-range forces, which can trap a carrier whatever its α.", "Here k is in the reciprocal vectors of the cell that is given.", "The remaining notes are on the crystal's structure and ground state.", "Dy is calculated as trivalent, with its 4f electrons held in the core, so their moment and levels are left out. Its PAW file is pslibrary's, regenerated with an added f projector that was set by agreement with VASP.", "The gap in r²SCAN is usually too narrow, but the 4f levels that are left out, above all Pr's and Tb's, can really lie inside a wide gap, and make the real one narrower still."], "caution": "Some of these results are doubtful; see the notes after them.", "values": {"electron_frohlich_coupling": 1.98, "electron_polaron_binding_meV": 124, "electron_polaron_mass_m_e": 0.67, "hole_frohlich_coupling": null, "hole_polaron_binding_meV": null, "hole_polaron_mass_m_e": null, "mean_longitudinal_polar_phonon_meV": 61}, "structure": {"origin_choice": 2, "cell": {"a": 7.058, "c": 6.285}, "sites": [["Dy", "4a", 0, 0.75, 0.125], ["As", "4b", 0, 0.25, 0.375], ["O", "16h", 0, 0.0684, 0.2005]], "relaxed_in": "r²SCAN", "starting_structure": "a measured one from the Crystallography Open Database"}, "ground_state": {"method": "r²SCAN", "program": "our DFT code", "energy_above_hull_meV_per_atom": 0, "magnetic_order_without_4f_moments": "none"}, "notes_on_the_results": {"notes": ["ε∞ is 3.36 and ε₀ is 9.19, and 1/ε∞ − 1/ε₀, as a mean over directions, is 0.189. The longitudinal polar modes that screen most lie between 30 and 115 meV. One mean stands for them only roughly.", "Electrons, at Γ: the conductivity mass is 0.46, and α uses ⟨√m⟩² = 0.46. Summed over the polar modes, α is 1.98, and with a mean phonon of 61 meV the length √(ħ/2mω) is 11.7 Å. The polaron is bound by 124 meV, and its mass is 0.67.", "Holes, at Γ: the conductivity mass is 3.4, and α uses ⟨√m⟩² = 4.1. Summed over the polar modes, α is 5.80, and with a mean phonon of 62 meV the length √(ħ/2mω) is 3.9 Å. The polaron is bound by 398 meV, and its mass is 100. With the band's anisotropy, the coupling is taken to add to the polaron's mass as α = 7.95 would in a round band. By direction and band, the masses run from about 2.0 to 16 or more, so one mass stands for them only roughly. The polaron's binding and mass are unsure, since so strongly coupled a carrier may well trap itself and hop, which a large polaron's model doesn't describe. None of these numbers for the holes counts as a value, since in r²SCAN another valley at the zone-boundary point k = (0.5, 0, 0.5), or a flat stretch of the band, lies within 0.05 eV of their edge, and the model leaves that out."]}, "run_times": {"this_property": ["Our DFT code, r²SCAN DFPT Γ-point phonons, permittivity and Born charges with their ground state (12 atoms, 4×4×4 k-mesh, 4×4×4 k-mesh for the field's response in a reduced basis, 8×8×8 k-mesh for the sum of the electric susceptibility): 1.9 min on 16 vCPUs (AMD EPYC).", "Our DFT code, r²SCAN single point with band energies, 4 runs (12 atoms, 4×4×4 k-mesh): from 9 s (bands at 18 k-points) to 10 s (bands at 23 k-points) on 4 vCPUs (AMD EPYC), summing to 38 s.", "Together these used 33 vCPU-minutes."]}}